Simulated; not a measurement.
{"material": "amorphous SiO₂/largely crystalline HfO₂ with an oxide layer of 75% Ga and 25% Mo", "family": "dipole layers between amorphous silica and largely crystalline hafnia", "design": {"dopant": "Mo", "codopant": "Ga", "share": 75}, "added_cations_1e14_per_cm2": {"Ga": 5.44, "Mo": 1.81}, "method": "Learned potentials made this structure. NEP89 quenched the two films, and PET-MAD relaxed them, and then, with every mass set to 25 u, melted the middle of the stack at 5000 K, held it at 3200 K for 4.5 ps, cooled it to 1400 K in 9 ps and then to 100 K, and relaxed it. r²SCAN at 500 eV (PAW, Γ point, dipole correction) then relaxed it for up to 12 steps, towards 0.12 eV/Å. Atoms tagged 0 stayed where the potentials put them, and those tagged 2 moved as one body. The undoped stacks' and crystalline oxides' values were calculated beforehand in the DFT code, with the same PAW files. A threshold shift is the vacuum step of a blank, which is the same stack with a layer of HfO₂, less this stack's.", "check_against_measurements": "This method missed its check: for six elements, differences between mean shifts were 0.32 V off, where 0.25 was allowed and predicting no change gives 0.44. That supports a large change's direction, and not its size. The other quantities are unchecked. No measured shift was compared for Ga. No measured shift was compared for Mo.", "limits": "There is no silicon channel, gate metal or fixed charge, and the layer was put at the interface by hand. The potentials have no explicit long-range electrostatics. PET-MAD's energies favour large dipoles more than r²SCAN's do, so it probably exaggerates differences between layers. The slab's free faces can set its gap. The melt's height is fixed by an assumed volume for each oxide, which the added thickness mostly repeats.", "note": "This is one small glass. Its step scatters from glass to glass by 0.6 to 1.2 V, depending on the layer, so only the mean of many is a prediction. A state's shares are as the DFT code divides it among the atoms, and another division would give other shares.", "zero_of_the_shifts": "The blank only adds HfO₂ to HfO₂, which should shift nothing, yet its vacuum step lies 0.26 ± 0.05 V from that of the stack with no layer, for an unknown cause. So the zero of these shifts is unsure by about that much, and those from the blank were mostly more negative than the measured ones.", "threshold_shift_of_all_cells_V": {"mean": 0.204, "standard_error": 0.068, "cells": 126, "mean_from_the_stack_with_no_layer": 0.467}, "r2SCAN": {"vacuum_step_hafnia_less_silica_eV": -0.176, "slab_gap_eV": 2.629, "highest_filled_state_shares": {"O": 0.95, "Si": 0.0, "Hf": 0.05, "Mo": 0.0, "Ga": 0.0}, "lowest_empty_state_shares": {"O": 0.4, "Si": 0.0, "Hf": 0.04, "Mo": 0.56, "Ga": 0.0}, "threshold_shift_V": -1.114, "largest_force_left_eV_per_angstrom": 0.09, "dopants": {"Ga": {"effective_coordination_number": 3.9, "oxygen_bond_angstrom": 1.873, "share_of_its_oxygens_on_Si": 0.05, "share_of_its_oxygens_on_Hf": 0.68}, "Mo": {"effective_coordination_number": 3.92, "oxygen_bond_angstrom": 1.801, "share_of_its_oxygens_on_Si": 0.0, "share_of_its_oxygens_on_Hf": 0.7}}, "Si_O_Si_bridges": 48, "oxygens_on_one_Si": 0, "O_O_bonds": 0}, "structure_from_the_learned_potentials": {"cell_angstrom": [10.5, 10.5, 29.0], "elements": "O Si O Si O O O Si Si Si Si O O O O O O O Si O O O O O O O O Si Si O O O Si Si Si Si O O O O O Si O Si Si O O Si O O O Si Si Si O O Si O O O O O O O O O O Si Si O O Si O O O Hf Hf O O O O Hf Hf O O Hf O O O Hf Hf O Hf O O O O O O Hf Hf Hf O Hf Hf O O O O O O O O O Hf Hf Hf O O O O Hf Hf O O O Hf O O Hf O Hf Hf O Hf O O O O Hf O O O O O O O Mo O O Ga O Ga Mo O O Ga Ga O O O O O Ga O O Ga", "tags": "00011100100010000111001100100010110000110000111000011111110011111011111012211122112222122111112111222211121111111112222122222211112121212212222211111111111111111111111", "positions_angstrom": [[5.39, 8.342, 5.695], [2.246, 3.444, 5.779], [2.34, 6.485, 7.763], [2.39, 8.978, 11.396], [10.022, 7.139, 16.318], [7.317, 0.83, 16.53], [1.194, 2.421, 5.062], [0.856, 8.887, 6.278], [7.711, 4.587, 9.922], [4.861, 2.137, 6.394], [2.404, 6.354, 6.134], [0.125, 1.775, 7.387], [9.775, 9.402, 10.119], [1.341, 10.381, 5.84], [5.27, 7.155, 8.011], [6.27, 3.005, 6.406], [5.158, 4.375, 8.254], [3.085, 3.877, 9.628], [1.753, 1.358, 11.035], [5.594, 6.724, 12.516], [3.773, 2.955, 5.487], [7.704, 4.504, 8.289], [6.113, 5.786, 18.213], [3.816, 5.0, 11.803], [3.962, 6.274, 5.765], [1.108, 8.76, 7.875], [2.384, 8.073, 10.041], [6.443, 4.4, 7.258], [5.823, 9.786, 6.309], [7.312, 9.922, 5.72], [7.393, 10.387, 10.28], [1.628, 7.661, 5.539], [5.413, 5.276, 11.843], [6.388, 2.622, 11.42], [0.986, 2.712, 8.367], [5.941, 8.342, 8.866], [6.418, 5.698, 6.266], [5.719, 9.681, 7.938], [2.716, 0.057, 11.119], [0.896, 8.94, 12.078], [4.353, 1.982, 7.945], [0.433, 1.247, 5.883], [5.031, 0.62, 5.835], [8.786, 10.09, 6.273], [10.178, 9.931, 11.615], [5.267, 8.318, 10.325], [3.619, 8.456, 12.324], [1.553, 7.498, 8.777], [9.752, 8.802, 6.01], [9.444, 0.815, 5.421], [1.853, 4.984, 5.444], [2.607, 4.134, 11.153], [0.069, 5.195, 9.996], [5.176, 8.2, 11.943], [0.3, 0.935, 11.617], [2.346, 2.666, 11.815], [7.291, 10.348, 11.91], [5.99, 3.849, 12.557], [0.121, 3.906, 9.014], [8.699, 10.322, 7.888], [7.573, 8.182, 9.001], [9.034, 5.293, 10.504], [7.682, 3.096, 10.589], [0.306, 6.624, 9.301], [1.586, 1.718, 9.477], [2.088, 3.343, 7.378], [1.218, 4.974, 11.139], [8.403, 9.569, 9.276], [4.417, 3.175, 9.037], [5.157, 2.574, 10.374], [6.266, 9.25, 12.527], [5.295, 6.881, 6.409], [3.38, 1.086, 19.369], [7.866, 0.569, 23.934], [7.538, 9.319, 22.121], [4.826, 5.788, 19.856], [7.37, 0.493, 18.611], [0.861, 7.722, 20.178], [10.306, 0.574, 23.883], [5.009, 9.325, 21.925], [7.81, 2.705, 14.36], [2.127, 4.185, 18.492], [1.175, 4.069, 22.41], [2.615, 4.068, 23.936], [5.056, 7.573, 23.883], [9.011, 5.819, 23.51], [1.104, 5.933, 18.359], [7.866, 4.069, 23.938], [2.288, 2.319, 22.122], [10.066, 2.292, 19.831], [7.307, 7.611, 18.606], [5.526, 2.455, 17.963], [7.444, 4.135, 18.601], [6.227, 0.842, 20.197], [2.616, 0.568, 23.936], [8.791, 10.031, 12.462], [2.961, 8.815, 17.894], [0.9, 0.536, 20.246], [7.538, 2.32, 22.123], [3.76, 5.818, 23.511], [3.761, 9.317, 23.51], [6.425, 4.07, 22.411], [6.467, 7.377, 16.413], [10.072, 5.904, 19.814], [10.006, 9.375, 19.801], [2.288, 9.319, 22.121], [3.436, 7.046, 20.008], [6.243, 7.338, 20.228], [3.748, 5.571, 17.685], [0.925, 4.093, 20.246], [7.702, 4.155, 16.572], [6.19, 4.012, 20.229], [8.877, 0.573, 20.007], [10.194, 4.097, 15.962], [4.776, 2.255, 19.873], [1.174, 0.569, 22.41], [9.012, 2.319, 23.511], [10.306, 4.074, 23.88], [10.26, 2.326, 21.926], [8.432, 9.237, 15.235], [7.866, 7.569, 23.935], [1.176, 7.569, 22.408], [9.011, 9.319, 23.51], [2.615, 7.567, 23.934], [10.26, 9.328, 21.924], [10.259, 5.828, 21.925], [10.151, 9.258, 16.222], [0.81, 2.534, 18.247], [0.575, 9.754, 18.076], [6.577, 9.469, 15.979], [2.288, 5.818, 22.121], [8.644, 2.326, 16.043], [6.425, 7.569, 22.41], [3.623, 4.011, 19.773], [6.425, 0.568, 22.409], [3.853, 7.226, 15.651], [7.538, 5.818, 22.124], [10.307, 7.574, 23.881], [6.227, 9.362, 18.01], [3.761, 2.318, 23.512], [5.01, 2.325, 21.927], [5.056, 4.073, 23.883], [5.056, 0.57, 23.882], [5.009, 5.828, 21.926], [5.391, 4.954, 15.222], [8.647, 5.883, 18.121], [2.674, 3.246, 16.698], [4.975, 6.185, 16.424], [6.637, 1.294, 12.27], [8.466, 2.322, 18.265], [6.137, 3.327, 14.51], [10.319, 1.114, 15.925], [1.347, 1.894, 16.558], [9.15, 5.557, 16.082], [8.871, 7.57, 19.984], [4.875, 2.177, 14.971], [3.079, 9.3, 16.006], [2.237, 10.461, 18.617], [8.404, 5.812, 14.598], [2.809, 0.7, 16.758], [6.344, 5.313, 10.503], [8.954, 4.141, 19.946], [4.745, 9.67, 15.375], [4.222, 2.102, 16.618], [1.391, 9.15, 15.359], [8.655, 9.273, 18.127], [2.18, 7.448, 18.83]]}, "structure_after_r2SCAN": {"cell_angstrom": [10.5, 10.5, 29.0], "elements": "O Si O Si O O O Si Si Si Si O O O O O O O Si O O O O O O O O Si Si O O O Si Si Si Si O O O O O Si O Si Si O O Si O O O Si Si Si O O Si O O O O O O O O O O Si Si O O Si O O O Hf Hf O O O O Hf Hf O O Hf O O O Hf Hf O Hf O O O O O O Hf Hf Hf O Hf Hf O O O O O O O O O Hf Hf Hf O O O O Hf Hf O O O Hf O O Hf O Hf Hf O Hf O O O O Hf O O O O O O O Mo O O Ga O Ga Mo O O Ga Ga O O O O O Ga O O Ga", "tags": "00011100100010000111001100100010110000110000111000011111110011111011111012211122112222122111112111222211121111111112222122222211112121212212222211111111111111111111111", "positions_angstrom": [[5.39, 8.342, 5.695], [2.246, 3.444, 5.779], [2.34, 6.485, 7.763], [2.396, 8.977, 11.395], [10.214, 7.132, 16.274], [7.504, 0.86, 16.518], [1.194, 2.421, 5.062], [0.856, 8.887, 6.278], [7.721, 4.586, 9.924], [4.861, 2.137, 6.394], [2.404, 6.354, 6.134], [0.125, 1.775, 7.387], [9.78, 9.398, 10.115], [1.341, 10.381, 5.84], [5.27, 7.155, 8.011], [6.27, 3.005, 6.406], [5.158, 4.375, 8.254], [3.092, 3.865, 9.628], [1.758, 1.354, 11.033], [5.603, 6.727, 12.504], [3.773, 2.955, 5.487], [7.704, 4.504, 8.289], [6.301, 5.784, 18.185], [3.844, 4.98, 11.798], [3.962, 6.274, 5.765], [1.108, 8.76, 7.875], [2.385, 8.067, 10.039], [6.443, 4.4, 7.258], [5.823, 9.786, 6.309], [7.312, 9.922, 5.72], [7.397, 10.396, 10.268], [1.628, 7.661, 5.539], [5.44, 5.269, 11.85], [6.409, 2.634, 11.43], [0.986, 2.712, 8.367], [5.941, 8.342, 8.866], [6.418, 5.698, 6.266], [5.719, 9.681, 7.938], [2.718, 0.051, 11.097], [0.902, 8.935, 12.074], [4.353, 1.982, 7.945], [0.433, 1.247, 5.883], [5.031, 0.62, 5.835], [8.786, 10.09, 6.273], [10.183, 9.924, 11.613], [5.265, 8.319, 10.318], [3.626, 8.457, 12.316], [1.553, 7.498, 8.777], [9.752, 8.802, 6.01], [9.444, 0.815, 5.421], [1.853, 4.984, 5.444], [2.624, 4.127, 11.156], [0.078, 5.192, 10.002], [5.183, 8.2, 11.937], [0.306, 0.928, 11.613], [2.352, 2.659, 11.814], [7.295, 10.355, 11.898], [6.046, 3.86, 12.556], [0.121, 3.906, 9.014], [8.699, 10.322, 7.888], [7.573, 8.186, 8.994], [9.045, 5.29, 10.508], [7.696, 3.089, 10.573], [0.31, 6.618, 9.296], [1.585, 1.72, 9.476], [2.088, 3.343, 7.378], [1.236, 4.971, 11.133], [8.406, 9.569, 9.278], [4.429, 3.171, 9.045], [5.172, 2.581, 10.38], [6.272, 9.254, 12.505], [5.295, 6.881, 6.409], [3.603, 1.13, 19.332], [8.102, 0.582, 23.927], [7.774, 9.332, 22.113], [5.051, 5.795, 19.865], [7.598, 0.512, 18.606], [1.083, 7.738, 20.174], [10.542, 0.587, 23.876], [5.245, 9.339, 21.917], [8.0, 2.717, 14.312], [2.345, 4.201, 18.48], [1.411, 4.082, 22.402], [2.851, 4.081, 23.929], [5.292, 7.587, 23.875], [9.247, 5.832, 23.502], [1.303, 5.942, 18.345], [8.102, 4.082, 23.931], [2.524, 2.332, 22.114], [10.28, 2.314, 19.823], [7.515, 7.619, 18.589], [5.754, 2.499, 17.964], [7.637, 4.125, 18.575], [6.464, 0.87, 20.181], [2.852, 0.581, 23.928], [8.792, 10.031, 12.443], [3.176, 8.838, 17.909], [1.146, 0.531, 20.222], [7.774, 2.334, 22.115], [3.996, 5.832, 23.503], [3.997, 9.331, 23.502], [6.661, 4.084, 22.404], [6.666, 7.398, 16.425], [10.28, 5.9, 19.807], [10.226, 9.381, 19.797], [2.524, 9.332, 22.114], [3.636, 7.016, 19.963], [6.468, 7.341, 20.207], [3.941, 5.562, 17.625], [1.145, 4.106, 20.229], [7.857, 4.142, 16.524], [6.417, 4.027, 20.221], [9.11, 0.59, 19.994], [10.375, 4.107, 15.935], [5.001, 2.276, 19.874], [1.41, 0.582, 22.403], [9.248, 2.333, 23.504], [10.542, 4.088, 23.872], [10.496, 2.34, 21.918], [8.636, 9.273, 15.237], [8.102, 7.582, 23.928], [1.411, 7.583, 22.4], [9.247, 9.332, 23.503], [2.851, 7.581, 23.926], [10.495, 9.342, 21.917], [10.495, 5.841, 21.917], [10.352, 9.245, 16.224], [1.018, 2.551, 18.24], [0.786, 9.758, 18.066], [6.778, 9.491, 15.983], [2.524, 5.831, 22.114], [8.837, 2.32, 16.006], [6.661, 7.582, 22.402], [3.847, 4.025, 19.744], [6.66, 0.582, 22.402], [4.068, 7.285, 15.65], [7.774, 5.832, 22.116], [10.542, 7.588, 23.873], [6.451, 9.389, 18.012], [3.996, 2.332, 23.504], [5.246, 2.338, 21.92], [5.292, 4.086, 23.875], [5.292, 0.584, 23.874], [5.245, 5.841, 21.919], [5.566, 5.006, 15.161], [8.841, 5.87, 18.085], [2.872, 3.253, 16.688], [5.165, 6.203, 16.409], [6.657, 1.3, 12.265], [8.7, 2.338, 18.231], [6.348, 3.372, 14.574], [10.523, 1.135, 15.907], [1.547, 1.902, 16.557], [9.326, 5.559, 16.062], [9.093, 7.566, 19.951], [5.086, 2.209, 14.994], [3.29, 9.315, 16.024], [2.441, 10.481, 18.636], [8.573, 5.806, 14.577], [3.008, 0.712, 16.757], [6.362, 5.319, 10.498], [9.158, 4.151, 19.926], [4.946, 9.716, 15.382], [4.418, 2.111, 16.638], [1.6, 9.158, 15.375], [8.874, 9.278, 18.118], [2.374, 7.464, 18.813]]}, "run_times": ["melt and quench of 2 cells with the learned potential PET-MAD, 64 runs (167 atoms): 2,276 to 6,122 s each on 4 vCPUs (AMD EPYC, Intel Xeon).", "r²SCAN relaxation, 128 runs (167 atoms): 87 to 890 s each on 16 vCPUs (AMD EPYC, Intel Xeon).", "HSE06 single point, 4 runs (167 atoms): 673 to 1,024 s each on 16 vCPUs (AMD EPYC, Intel Xeon)."]}